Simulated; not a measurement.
{"formula": "CeNp3O8", "space_group": "Cmmm", "property": "relaxed structure and formation energy", "method": {"name": "r²SCAN", "program": "dft", "known_error": "On compounds of Pa to Cm in our tests, with or without rVV10, it missed over 50 measured formation enthalpies by 0.07 to 0.08 eV per atom and 147 volumes by 2.2% on average."}, "notes": ["A learned potential took the relaxation's first steps, and DFT finished it. No distortion of lower symmetry was looked for, except any that an order of spins or orbitals brings, so the crystal may be unstable against one.", "The values with spin–orbit coupling rest on a further run, with no atom moved and the spins started along c. All the others leave it out. With Pa to Cm we haven't tested the coupling's effect on the formation energy against measurement, and it can differ much between functionals and between programs.", "The hull is built from a list of measured and predicted phases of these elements, in the same method. Most of those were relaxed by a learned potential and then loosely by DFT, which in a few left the potential's cell as it was.", "In our tests the cohesive energies of Th to Cm missed by up to 1 eV per atom.", "A label such as Np1 counts that element's sites, in the structure's order.", "The formation energy is relative to fcc Ce, α-Np and O₂ molecules.", "r²SCAN leaves the 4f electron of trivalent Ce at the Fermi level, which can make an insulator a metal. A partly filled 4f shell has several states in r²SCAN, and a calculation can end in one that is up to 0.1 eV per atom above the lowest.", "A partly filled 5f shell has several states in r²SCAN, and a calculation can end in one that is up to 0.1 eV per atom above the lowest, with another gap and another ranking of the magnetic orders.", "The moments on neptunium are the spins alone, without the orbital moment, which opposes the spin and is usually as large or larger. The real moments on neptunium, and their order, may be quite different, or they may vanish.", "Neptunium has no stable isotope, so this crystal is radioactive.", "With spin–orbit coupling a gap in r²SCAN is usually too narrow, so it needn't be nearer the real one than the gap without.", "r²SCAN can choose the wrong magnetic order, or give one to a crystal that really has none."], "caution": "Some of these results are doubtful; see the notes after them.", "structure": {"cell": {"a": 7.675, "b": 10.856, "c": 3.841}, "sites": [["Ce", "2a", 0, 0, 0], ["Np", "2b", 0.5, 0, 0], ["Np", "4f", 0.25, 0.25, 0.5], ["O", "4j", 0, 0.1269, 0.5], ["O", "4j", 0, 0.3754, 0.5], ["O", "8p", 0.2476, 0.3742, 0]], "relaxed_in": "r²SCAN", "before_relaxation": {"source": "a calculated one, made by putting other elements into a structure from the Materials Project or the Crystallography Open Database and relaxing it with the learned potential PET-OMat", "space_group": "Cmmm", "cell": {"a": 7.658, "b": 10.836, "c": 3.832}, "sites": [["Ce", "2a", 0, 0, 0], ["Np", "2b", 0.5, 0, 0], ["Np", "4f", 0.25, 0.25, 0.5], ["O", "4j", 0, 0.1303, 0.5], ["O", "4j", 0, 0.3767, 0.5], ["O", "8p", 0.2438, 0.3732, 0]]}}, "values": {"formation_energy_eV_per_atom": -3.701, "energy_above_hull_meV_per_atom": 0, "cohesive_energy_eV_per_atom": 7.02, "band_gap_eV": 0.42, "gap_is_direct": false, "least_direct_gap_eV": 0.43, "density_g_per_cm3": 10.16, "volume_Å3_per_atom": 13.33, "magnetic_order": "ferromagnetic", "kind_of_order_is_decided_in_this_method": true, "net_moment_μB_per_formula_unit": 9.0, "formation_energy_with_spin_orbit_eV_per_atom": -3.701, "band_gap_with_spin_orbit_eV": 0.29, "dimensions_of_bonding": 3, "is_polar": false, "nearest_neighbours_Å": {"Np–O": 2.34, "Ce–O": 2.36}, "neighbours": {"Ce": "8 O (4 at 2.36 and 4 at 2.37 Å) [CeO₈ cube]", "Np1": "8 O (4 at 2.34 and 4 at 2.35 Å) [NpO₈ cube]", "Np2": "8 O (2 at 2.34 and 6 at 2.35 Å) [NpO₈ cube]", "O1": "2 Np at 2.34 Å and 2 Ce at 2.36 Å", "O2": "4 Np at 2.35 Å", "O3": "3 Np (1 at 2.34 and 2 at 2.35 Å) and 1 Ce at 2.37 Å"}, "shortest_distances_of_other_pairs_Å": {"Ce–Np": 3.84, "Np–Np": 3.84, "Ce–Ce": 3.84}, "lowest_mixture_of_other_formulas": [{"formula": "CeNp9O20", "space_group": "P-1", "share_of_atoms": 0.543, "formation_energy_eV_per_atom": -3.694, "structure_is_by_analogy": true}, {"formula": "Ce3Np4O14", "space_group": "C2/m", "share_of_atoms": 0.457, "formation_energy_eV_per_atom": -3.709, "structure_is_by_analogy": true}], "energy_above_that_mixture_meV_per_atom": 0}, "notes_on_the_results": {"notes": ["Through its 8 O, Ce shares edges with 2 Ce and 10 Np. Through its 8 O, Np1 shares edges with 2 Ce and 10 Np. Through its 8 O, Np2 shares edges with 4 Ce and 8 Np.", "Another structure of this formula, one built by analogy with a form of CeTh₃O₈, in space group R-3m, lies 1 meV per atom above the crystal, which counts as a tie, and has nearly the same volume.", "The relaxed crystal is itself among the listed phases, one built by analogy.", "The band gap is indirect, from the zone-boundary point k = (0, 1, 0.5) to the zone-boundary point k = (0, 0, 0.5). Both edges of the gap belong to the majority spin. The least direct gap within one spin lies at the zone-boundary point k = (0, 1, 0.5). r²SCAN puts the filled 5f levels of neptunium too high and the empty ones too low, so the real gap may be much wider than r²SCAN's, as it was by 1.5 to 2 eV in our tests of three dioxides. Here k is in the reciprocal axes of the conventional cell.", "Spin–orbit coupling changes the gap by at most a third, and on average narrows the direct gaps by under a third of the least one, so the bands are taken not to be inverted by it."]}, "run_times": {"relaxation_and_ground_state": ["r²SCAN single point, 13 runs: from 26 s (12 atoms, 80 k-points, light settings) to 3.8 min (12 atoms, 240 k-points, spin-polarised) on 4 vCPUs, summing to 24 min.", "r²SCAN single point, 5 runs (spin-polarised): from 18 s (24 atoms, 48 k-points, light settings) to 99 s (24 atoms, 160 k-points) on 16 vCPUs, summing to 4.9 min.", "r²SCAN relaxation (12 atoms, 120 k-points, spin-polarised, 6 steps): 51 s on 16 vCPUs (AMD EPYC).", "r²SCAN single point with band energies (12 atoms, 320 k-points, bands at 142 k-points, spin-polarised): 28 s on 16 vCPUs (AMD EPYC).", "r²SCAN single point with band energies, 2 runs (12 atoms, 320 k-points, spin-polarised): 73 s (bands at 13 k-points) and 1.7 min (bands at 23 k-points) on 4 vCPUs (AMD EPYC 9R45).", "r²SCAN single point with band energies (12 atoms, 80 k-points, bands at 14 k-points, spin-polarised): 5 s on one H100 GPU.", "r²SCAN+SOC single point with band energies (12 atoms, 80 k-points, bands at 14 k-points): 3.5 min on 4 vCPUs (AMD EPYC 9R45).", "r²SCAN+SOC single point with band energies (12 atoms, 80 k-points, with a search for the band edges over many further k-points): 1.8 min on 16 vCPUs (AMD EPYC).", "Together these used 4.2 vCPU-hours and 5 s of an H100."]}}